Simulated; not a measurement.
{"formula": "Sr2GeO4", "space_group": "P2_1/c", "property": "band gap's change with temperature", "method": {"name": "the non-adiabatic theory of Allen, Heine and Cardona, with r²SCAN's electrons and harmonic phonons from displaced atoms in a supercell, and a learned potential's thermal expansion", "program": "VASP 6.6.1, with our DFT code for the Born charges, the electronic permittivity and the expansion's effect on the gap; UPET 0.3.1 for the learned potentials; phonopy 4.13.0 to test the phonons; and our own scripts for the force constants, the longest polar waves, Fröhlich's estimate and the expansion", "known_error": "In our tests on tetrahedral group IV, III–V and II–VI semiconductors, 12 slopes near 300 K were typically 12% off measurement, mostly too gentle, and 15 zero-point shifts 40% off (most against the values in Miglio et al., arXiv:2011.12765), mostly too large in size, but other crystals may err far more: in LiH the method missed nearly all of the gap's measured fall from 0 to 300 K."}, "notes": ["Each shift, and each change of the cell, is from the static crystal, whose atoms are at rest. A band edge's shift is positive upward in energy. The edges' wave vectors are the ground state's, and a real or warm crystal may order its valleys otherwise. Excitons, spin–orbit coupling and the phonons' anharmonicity are left out.", "The thermal expansion is by the quasi-harmonic approximation to first order, in the learned potential PET-OMAD, on a structure that the potential relaxed and DFT didn't. Its strains are put on the cell that is given, and DFT gives their effect on the gap.", "Such potentials' expansions are typically 10 to 20% off measurement, and sometimes far more, and they often err on which axis expands more.", "The phonons were calculated in one supercell, of 56 atoms and with one wave vector for its electrons, and interpolated to a mesh of 12×10×8, with a correction for longer polar waves.", "A broadening of the levels by 20 meV leaves the polar phonons' part of the slope unsure by about 20%, and usually too steep.", "Fröhlich's binding, αħω, is what the field of the polar phonons alone would give a carrier at its band edge, and is only for comparison. Its mass is the square of the mean of √m over directions and over the edge's bands, a polar phonon's energy from the edge.", "The gap at 300 K is the ground state's gap plus the shift, so it has that gap's error.", "The remaining notes are on the crystal's structure and ground state.", "The gap in r²SCAN is typically 20 to 30% too narrow, by our tests."], "caution": "Some of these results are doubtful; see the notes after them.", "structure": {"cell": {"a": 5.843, "b": 7.218, "c": 11.095, "beta": 116.92}, "sites": [["Sr", "4e", 0.0193, 0.0028, 0.3002], ["Sr", "4e", 0.2994, 0.6535, 0.571], ["Ge", "4e", 0.347, 0.217, 0.5821], ["O", "4e", 0.1437, 0.1693, 0.1379], ["O", "4e", 0.2653, 0.1709, 0.9253], ["O", "4e", 0.2754, 0.5176, 0.061], ["O", "4e", 0.3268, 0.7472, 0.3081]], "relaxed_in": "r²SCAN", "starting_structure": "a calculated one from the Materials Project"}, "values": {"slope_at_300_K_meV_per_K": -1.62, "zero_point_shift_meV": -824, "shift_at_300_K_meV": -1133, "change_from_0_to_300_K_meV": -309, "band_gap_at_300_K_in_r²SCAN_eV": 3.36, "by_vibrations_at_a_fixed_lattice": {"slope_at_300_K_meV_per_K": -1.37, "zero_point_shift_meV": -776, "shift_at_300_K_meV": -1033}, "by_thermal_expansion": {"slope_at_300_K_meV_per_K": -0.25, "zero_point_shift_meV": -47, "shift_at_300_K_meV": -100}, "valence_edge_at_a_fixed_lattice": {"at": "Γ", "slope_at_300_K_meV_per_K": 0.9, "zero_point_shift_meV": 577, "shift_at_300_K_meV": 753}, "conduction_edge_at_a_fixed_lattice": {"at": "Γ", "slope_at_300_K_meV_per_K": -0.47, "zero_point_shift_meV": -199, "shift_at_300_K_meV": -280}, "frohlich_coupling": {"hole": null, "electron": 2.5}, "frohlich_binding_meV": {"hole": null, "electron": 125}, "frohlich_mass_m_e": {"hole": null, "electron": 0.41}, "mean_electronic_permittivity": 3.2, "mean_static_permittivity": 12.2, "mean_polar_phonon_meV": 50, "mean_phonon_meV": 39, "rms_displacement_along_one_axis_pm": {"O": {"0 K": 6.3, "300 K": 10.4}, "Ge": {"0 K": 3.6, "300 K": 7.2}, "Sr": {"0 K": 4.1, "300 K": 8.9}}, "volume_change_in_a_learned_potential_percent": {"0 K": 0.74, "300 K": 1.56}, "axes_change_at_300_K_in_a_learned_potential_percent": {"a": 0.53, "b": 0.45, "c": 0.53}}, "ground_state": {"method": "r²SCAN", "program": "our DFT code", "energy_above_hull_meV_per_atom": 0, "band_gap_eV": 4.5, "magnetic_order": "none"}, "notes_on_the_results": {"notes": ["A second learned potential, PET-MAD, gives its own expansion, likewise of a structure that it relaxed, which moves the gap by −48 meV at 0 K and −98 meV at 300 K, with a slope of −0.268 meV/K.", "Halving that mesh moves the shifts at 0 and 300 K by 30 and 19 meV, and the slope by 0.07 meV/K.", "Another valley lies close to the valence edge, and may shift differently.", "The valence band is flat, or curves towards the gap, in some direction, so its Fröhlich coupling isn't given, and nothing here shows whether a hole would trap itself, which this theory leaves out.", "In VASP's runs for the vibrations, the gap between the wave vectors of the ground state's edges is 4.45 eV before any shift."]}, "run_times": {"this_property": ["Our DFT code, r²SCAN single point (28 atoms, 24 k-points): 16 s on 4 vCPUs (AMD EPYC).", "Our DFT code, r²SCAN single point, 7 runs (28 atoms, 90 k-points): 10 to 25 s each on 16 vCPUs (AMD EPYC), summing to 1.8 min.", "Our DFT code, r²SCAN DFPT permittivity and Born charges with their ground state (28 atoms, 24 k-points, further k-points of its own for the field's response): 21 s on 16 vCPUs (AMD EPYC).", "The learned potential PET-OMAD, relaxation, and quasi-harmonic phonons in supercells (28-atom unit cell): 4.4 min on 16 vCPUs (AMD EPYC).", "Our DFT code, r²SCAN single point with band energies, 7 runs (28 atoms, 24 k-points): from 9 s (bands at 28 k-points) to 15 s (bands at 34 k-points) on 16 vCPUs (AMD EPYC), summing to 87 s.", "The learned potential PET-MAD, relaxation, and quasi-harmonic phonons in supercells (28-atom unit cell): 5.9 min on 16 vCPUs (AMD EPYC).", "Our DFT code, r²SCAN single point with band energies, 2 runs (28 atoms, 24 k-points, bands at 11 k-points): 9 to 10 s each on 16 vCPUs (AMD EPYC)."]}}